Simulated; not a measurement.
{"formula": "Li2BeF4", "space_group": "R-3", "property": "band gap", "method": {"name": "HSE06, without phonons or spin–orbit coupling, but for the values that name the coupling", "program": "dft"}, "notes": ["Coordinates of k are in the reciprocal axes of the conventional cell."], "values": {"band_gap_eV": 10.05, "gap_type": "direct", "valence_top_at": "Γ", "conduction_bottom_at": "Γ", "least_direct_gap_eV": 10.05, "band_gap_with_spin_orbit_eV": 10.04}, "structure": {"cell": {"a": 13.257, "c": 8.856}, "sites": [["Li", "18f", 0.0168, 0.2078, 0.0851], ["Li", "18f", 0.0209, 0.2148, 0.4183], ["Be", "18f", 0.0157, 0.2122, 0.7504], ["F", "18f", 0.0057, 0.3237, 0.7512], ["F", "18f", 0.0762, 0.2046, 0.8963], ["F", "18f", 0.0827, 0.21, 0.6067], ["F", "18f", 0.1055, 0.2158, 0.2521]], "relaxed_in": "r²SCAN", "starting_structure": "a measured one from the Crystallography Open Database"}, "ground_state": {"method": "r²SCAN", "program": "dft", "energy_above_hull_meV_per_atom": 0, "band_gap_eV": 8.6, "magnetic_order": "none"}, "notes_on_the_results": {"notes": ["The valence bands are as high at a point near k = (0.07, 0, 0.27), to within 0.01 eV.", "The gap with spin–orbit coupling is HSE06's, less the 0.01 eV that the coupling takes from the gap in r²SCAN on this structure."], "on_the_method": {"known_error": "In our tests on 19 halides to which it gave over 6 eV, HSE06 was 2 eV narrower than the measured gap on average."}}, "run_times": {"this_property": ["HSE06 single point with band energies (42 atoms, 3×3×3 k-mesh, bands at 4 k-points): 41 s on 16 vCPUs (AMD EPYC).", "r²SCAN+SOC single point with band energies (42 atoms, 3×3×3 k-mesh, with a search for the band edges over many further k-points): 16 s on 16 vCPUs (AMD EPYC).", "Together these used 15 vCPU-minutes.", "Of these, the runs added for a study of the band edges with spin–orbit coupling (methods run: r²SCAN+SOC) used 4.3 vCPU-minutes.", "A calculation may also rest on runs that weren't added for it."]}}